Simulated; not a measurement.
{"formula": "Ce2C2Cl", "space_group": "C2/c", "property": "band gap", "method": {"name": "HSE06, without phonons or spin–orbit coupling", "program": "dft", "known_error": "In our tests HSE06 left no gap in two magnets that are measured to have one of about 1 eV or more."}, "notes": ["The calculation keeps the crystal's symmetry, so it could miss a gap that needs orbitals or charges to order, or atoms to pair.", "The remaining notes are on the crystal's structure and ground state.", "r²SCAN leaves the 4f electron of trivalent Ce at the Fermi level, which can make an insulator a metal. A partly filled 4f shell has several states in r²SCAN, and a calculation can end in one that is up to 0.1 eV per atom above the lowest.", "r²SCAN can give a metal moments that are too large, or that the real one lacks, and can choose the wrong order."], "caution": "The crystal's structure or ground state is in some doubt; see the notes after the results.", "values": {"band_gap_eV": 0.0, "sizes_of_the_largest_moments_within_atomic_spheres_μB": {"Ce": 0.91}}, "structure": {"cell": {"a": 14.646, "b": 4.14, "c": 6.605, "beta": 100.94}, "sites": [["Ce", "8f", 0.1504, 0.1921, 0.1502], ["C", "8f", 0.2217, 0.3677, 0.5279], ["Cl", "4e", 0, 0.7063, 0.25]], "relaxed_in": "r²SCAN", "starting_structure": "a calculated one from the Materials Project"}, "ground_state": {"method": "r²SCAN", "program": "dft", "energy_above_hull_meV_per_atom": 0, "band_gap_eV": 0.0, "magnetic_order": "antiferromagnetic"}, "notes_on_the_results": {"notes": ["The remaining notes are on the crystal's structure and ground state.", "One compound that might be among its lowest competing phases, Ce₁₈C₁₈Cl₁₁ (from the Materials Project, space group P-1, with 47 atoms in its primitive cell), went uncalculated, so the energy above the hull may be too low."]}, "run_times": {"this_property": ["HSE06 single point with band energies, 2 runs (20 atoms, 48 k-points, bands at 9 k-points, spin-polarised): 34 to 76 min each on 32 vCPUs (AMD EPYC).", "PBEsol+U single point, 2 runs (20 atoms, 8 k-points, spin-polarised): 21 s to 3.6 min each on 4 vCPUs (AMD EPYC).", "PBEsol+U search for the lowest filling of the orbitals (20 atoms, 8 k-points, spin-polarised, light settings): 97 s on 4 vCPUs (AMD EPYC).", "Together these used 59 vCPU-hours."]}}